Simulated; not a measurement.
{"formula": "Zr2V3Si", "space_group": "P6_3/mmc", "property": "a calculation that gave no result", "of": {"calculation": "magnetocrystalline anisotropy", "settings": {"functional": "r2SCAN", "self-consistent": false}}, "method": {"name": "magnetocrystalline anisotropy, for the crystal as relaxed in r²SCAN", "program": "dft"}, "notes": ["The remaining notes are on the crystal's structure and ground state.", "r²SCAN can give a metal moments that are too large, or that the real one lacks, and can choose the wrong order."], "caution": "The crystal's structure or ground state is in some doubt; see the notes after the results.", "structure": {"cell": {"a": 5.209, "c": 8.552}, "sites": [["Zr", "4f", "1/3", "2/3", 0.0563], ["V", "6h", 0.8265, 0.653, 0.25], ["Si", "2a", 0, 0, 0]], "relaxed_in": "r²SCAN", "starting_structure": "a calculated one from the Alexandria database"}, "ground_state": {"method": "r²SCAN", "program": "dft", "energy_above_hull_meV_per_atom": 93, "magnetic_order": "ferrimagnetic"}, "notes_on_the_results": {"notes": ["The anisotropy is not settled, since the spins' response to spin–orbit coupling comes out unstable. An unstable response may be the method's fault, or the calculated collinear order may be no minimum.", "The remaining notes are on the crystal's structure and ground state.", "A non-collinear magnetic order, of which none was calculated, is likely to be lower.", "In its magnetic order, a distortion shifts atoms by up to 0.02 Å, which is averaged out in the structure that is given."]}, "run_times": {"this_calculation": ["r²SCAN single point with force-theorem magnetic anisotropy, stopped by an error, 3 runs (12 atoms, 180 k-points, spin-polarised): 24 to 94 s each on 16 vCPUs, summing to 2.7 min."]}}